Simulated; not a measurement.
{"formula": "BaCoGe2", "space_group": "Cmcm", "property": "magnetic ground state among collinear orders", "method": {"name": "r²SCAN", "program": "dft", "known_error": "On metals of V to Ni other than oxides and halides in our tests, it told rightly whether a magnet has a net moment or is an antiferromagnet in 82 of 96, made strong magnets' net moments 14% too large on average, and gave moments to 13 of 22 that have no magnetic order. Its competing phases and elements may have used any of our builds. Put on one zero, their energies agreed within 0.13 meV per atom in nine of ten, but about one magnetic run in fifty ended in another state."}, "notes": ["The moments are spins alone, and a site's is that within a sphere whose radius is about 0.4 of its atom's shortest bond.", "r²SCAN puts the magnetic metals Cr, Fe and Co too low in energy beside many of their compounds, so one that has been made can seem unstable, most of all where that element is among its competing phases.", "Plain r²SCAN's moments in the antiferromagnetic metals that we tested were about right where the measured ones are large, but 1 to 2 μB too high where those are about 2 μB or less. Plain r²SCAN also gives moments, small or large, to many metals that have no magnetic order."], "caution": "Some of these results are doubtful; see the notes after them.", "values": {"magnetic_order": "antiferromagnetic", "kind_of_order_is_decided_in_this_method": true, "net_moment_μB_per_formula_unit": 0.0, "site_moments_μB": {"Co": [1.62, -1.62]}, "list_of_orders": [{"order": "spins opposed in half of the Co–Co pairs at 4.08 Å, all at 4.23 Å, all at 4.77 Å and half at 6.70 Å", "energy_meV_per_magnetic_atom": -21}, {"order": "spins opposed in half of the Co–Co pairs at 4.08 Å, all at 4.23 Å, half at 4.77 Å and half at 6.70 Å", "energy_meV_per_magnetic_atom": -14.5}, {"order": "the ground state's order (spins opposed in half of the Co–Co pairs at 4.08 Å, none at 4.23 Å, all at 4.77 Å and all at 6.70 Å)", "energy_meV_per_magnetic_atom": -9.2}, {"order": "spins opposed in half of the Co–Co pairs at 4.08 Å, all at 4.23 Å, none at 4.77 Å and half at 6.70 Å", "energy_meV_per_magnetic_atom": -7.6}, {"order": "parallel spins", "energy_meV_per_magnetic_atom": 0}, {"order": "spins opposed in all of the Co–Co pairs at 4.08 Å, none at 4.23 Å, none at 4.77 Å and none at 6.70 Å", "energy_meV_per_magnetic_atom": 1.6}]}, "structure": {"cell": {"a": 4.747, "b": 18.044, "c": 4.193}, "sites": [["Ba", "4c", 0, 0.1068, 0.25], ["Co", "4c", 0, 0.3195, 0.25], ["Ge", "4c", 0, 0.4587, 0.25], ["Ge", "4c", 0, 0.7507, 0.25]], "relaxed_in": "r²SCAN", "starting_structure": "a guess, made by putting other elements into a known structure and scaling its cell"}, "ground_state": {"method": "r²SCAN", "program": "dft", "energy_above_hull_meV_per_atom": 160}, "notes_on_the_results": {"notes": ["By their coarse meshes of k-points, the list's energies can be several meV off.", "Spins are opposed in half of the Co–Co pairs at 4.04 Å and in none at 4.19 Å. The spins form (110) layers 1.7 to 2.9 Å apart, two up and two down.", "This is the lowest state found from ten collinear starts. The list's distances and energies, per Co, are from rougher runs with fewer k-points, on the structure relaxed from parallel spins. With the two compared states relaxed and with the full k-points, this state lies 30 meV per Co below parallel spins. The order that is lowest in the list ends 5.4 meV per Co above this one. The list leaves out further states, from +2.8 up.", "In its magnetic order, a distortion strains the crystal by up to 0.7% and shifts atoms by up to 0.05 Å, which is averaged out in the structure that is given."]}}